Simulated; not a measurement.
{"formula": "Ca2(Se2O5)(SeO3)", "space_group": "P-1", "property": "point defect", "of": {"defect": "Li on Ca's site", "site": ["Ca", "2i", 0.2079, 0.3392, 0.0381]}, "method": {"name": "r²SCAN supercell at one k-point, searched from several starting structures in PBEsol, corrected for its size, and set against HSE06's band edges", "program": "VASP 6.6.1, with our DFT code for the band edges and the permittivity, and pydefect 0.10.1 for the correction", "known_error": "Twenty-four acceptors' levels were 0.26 eV from measured ones on average, and mostly too deep, and localised holes were up to 0.8 eV too deep; formation energies were 0.5 eV off for Schottky and Frenkel pairs, nearly all in halides, and a like calculation of neutral oxygen vacancies was 0.8 eV off."}, "notes": ["Charges from +1 to −1 were calculated, in a supercell of 78 atoms whose images lie 10.5 Å apart. There, at one mean-value k-point, away from Γ, VASP relaxed eleven defect structures with PBEsol, and then, with r²SCAN, the best at each charge that the defect held. A relaxation stops, often at its first step in the second functional, once it is predicted to gain under 4 meV more in the first or 8 meV in the second, and that gain is counted. One that runs out of steps may have up to 50 meV left. The size correction (after Kumagai and Oba) uses a static permittivity of 6.0 to 11.7 by axis. Of two sites it is on the one that is lowest at a charge of −1, by 0.01 eV in PBEsol. Its other charges were started only there, and on another site its levels may differ.", "This Li has no valence electron left to give once the defect's charge is −1, so at +1 the further holes are on the host's atoms. Only the nearest neighbours are listed, so longer bonds may be left out. HSE06 often makes so wide a gap too narrow, by a few tenths of an eV or, in the widest, by over 2 eV, so levels may lie further from one edge or both than is given, and one just inside the true gap may be missed. The edges' error also passes into the formation energies of charged states, and of those with a shallow or localised carrier.", "The remaining notes are on the crystal's structure and ground state.", "The gap in r²SCAN is typically 20 to 30% too narrow, by our tests."], "caution": "Some of these results are doubtful; see the notes after them.", "values": {"host_band_gap_eV": 4.92, "stable_charges": [1, 0, -1], "transition_levels": [{"charges": "+1/0", "above_valence_band_eV": null, "below_conduction_band_eV": null}, {"charges": "0/-1", "above_valence_band_eV": 1.44, "below_conduction_band_eV": 3.48, "kind": "hole localised at the defect"}], "formation_energy_with_fermi_level_at_valence_band_top_eV": {"+1": 1.02, "0": 1.41, "-1": 2.85}, "formation_energy_with_fermi_level_in_mid_gap_eV": 0.39, "growth_for_these_energies": {"favours_the_defect": "most", "chemical_potentials_from_elements_at_0_K_eV": {"Li": -3.41, "Ca": -6.95}, "in_equilibrium_with": ["O₂ gas at 1000 K and 1 bar", "solid CaSe₂O₅ from the Materials Project", "solid Li₂SeO₃ (structure by analogy)"]}, "unpaired_electrons": {"+1": 0, "0": 1, "-1": 0}}, "structure": {"cell": {"a": 5.521, "b": 8.255, "c": 8.725, "alpha": 92.8, "beta": 95.91, "gamma": 97.33}, "sites": [["Ca", "2i", 0.2079, 0.3392, 0.0381], ["Ca", "2i", 0.258, 0.5442, 0.6525], ["Se", "2i", 0.225, 0.1774, 0.4207], ["Se", "2i", 0.2734, 0.9435, 0.8177], ["Se", "2i", 0.3242, 0.6899, 0.2396], ["O", "2i", 0.0054, 0.0222, 0.3112], ["O", "2i", 0.0484, 0.3147, 0.4782], ["O", "2i", 0.0484, 0.5733, 0.1788], ["O", "2i", 0.1819, 0.7547, 0.8702], ["O", "2i", 0.2486, 0.0731, 0.9628], ["O", "2i", 0.3674, 0.2668, 0.2798], ["O", "2i", 0.4114, 0.6267, 0.4159], ["O", "2i", 0.4903, 0.4178, 0.86]], "relaxed_in": "r²SCAN", "starting_structure": "a calculated one from the Materials Project"}, "ground_state": {"method": "r²SCAN", "program": "our DFT code", "energy_above_hull_meV_per_atom": 0, "magnetic_order": "none"}, "notes_on_the_results": {"notes": ["Aligned by the mean electrostatic potential, HSE06's valence-band top lies 0.60 eV below r²SCAN's, and its conduction-band bottom 0.40 eV above r²SCAN's, whose gap is 3.93 eV with the supercell's settings. Unless it is said below, a deep level stays put while those edges move, so its depth changes by that edge's shift.", "The level (+1/0) isn't settled, since if the localised hole comes out too deep, it comes out too near the valence band. The crossing (+1/−1) doesn't depend on that, and lies 0.92 eV above the valence-band top. At the level (0/−1) the hole is localised on and around one O (one with 1 Ca and 1 Se neighbours). Its energy is taken from the orbital that it empties, in the distorted cell with that orbital filled, since r²SCAN would spread it out, and moves with the valence-band top from r²SCAN to HSE06. In our tests holes that spread this far over their neighbours came out 0.2 to 0.3 eV too deep in a cell of the usual size.", "At a charge of −1, it has 4 O at 2.06 to 2.23 Å, where Ca had 7 O at 2.31 to 2.54 Å (of which 3 O are now 3.02 to 3.10 Å away), and lies 0.6 Å off the site. At a charge of +1, it has 5 O at 2.08 to 2.58 Å, where Ca had 7 O at 2.31 to 2.54 Å (of which 2 O are now 2.66 to 2.88 Å away), and lies 0.4 Å off the site, and 2 O atoms have moved 0.8 Å off their sites, and two O have formed a bond of 1.47 Å. At a charge of 0 the defect has the localised hole. 27% of its orbital is on one O, with 24% on one Se and 35% in all on two more O nearby. The first O's bond to Se, of 1.66 Å, shortens by 0.02 Å, and its bond to Ca, of 2.31 Å, lengthens by 0.07 Å. Another bond of 1.80 Å, between one O and one Se, lengthens by 0.17 Å.", "The following capture's numbers are only for information, and aren't settled, since the carrier is loosely trapped, and in GaN such a one's emission came out 0.8 eV too low. At a charge of 0 the defect can capture an electron from the conduction-band bottom, which frees 3.48 eV. The atoms then move, by 4.0 amu^½ Å in mass-weighted distance, and give 1.12 eV to phonons, so the emission peaks at 2.36 eV. Of that relaxation, 0.32 eV is the correction for the cell's size, mostly for the ions' polarisation beyond it. The motion and its forces are only those within the cell. By the forces that set off that motion, the phonons' mean energy is 61 meV, and so the Huang–Rhys factor is 18. That makes the band 0.62 eV wide at half its height in the cold, and 0.68 eV at 300 K. The two states' parabolas cross 1.2 eV up, which is the classical barrier to capture without light. Any error in HSE06's gap passes into these energies.", "By this method a hole also traps itself in the perfect crystal, by 0.82 eV, so no more than the rest of its depth binds it to the defect.", "These numbers aren't settled, and are only for information. Counted from the valence-band top, the runs put the level (+1/0) at 0.39 eV.", "O₂ is taken as no richer than at 1000 K and 1 bar, and all else is at 0 K. With the Fermi level less than 2.07 eV below the conduction-band bottom its energy is below zero, so it would form until it had pushed the Fermi level back."]}, "run_times": {"this_property": ["Our DFT code, r²SCAN single point (26 atoms, 24 k-points): 18 s on 4 vCPUs (AMD EPYC).", "Our DFT code, HSE06 single point with band energies (26 atoms, 18 k-points, bands at 2 k-points): 3.3 min on 16 vCPUs (AMD EPYC).", "Our DFT code, r²SCAN single point with band energies (26 atoms, 64 k-points, bands at 4 k-points): 13 s on 16 vCPUs (AMD EPYC).", "Our DFT code, r²SCAN DFPT Γ-point phonons, permittivity and Born charges with their ground state (26 atoms, 24 k-points, further k-points of its own for the field's response): 90 s on 16 vCPUs (AMD EPYC).", "pydefect, finite-size charge corrections, 23 runs: 2 to 4 s each on 4 vCPUs (AMD EPYC), summing to 62 s.", "Its runs, timed or not, include those on the perfect crystal, and any on an element, but not those behind its hull of competing phases."]}}